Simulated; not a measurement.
{"formula": "TlSrPuBr6", "space_group": "P-31c", "property": "refractive index and optical absorption", "method": {"name": "r²SCAN+rVV10 by independent particles, moved to HSE06's gap, without excitons, local fields, phonons or spin–orbit coupling", "program": "dft", "known_error": "We have no test on magnets, and in our tests on 54 other crystals with direct gaps over 1.2 eV, it missed the refractive index measured below the gap by 3% on average."}, "notes": ["Spin–orbit coupling, which is left out, splits a partly filled f shell, and may change the gap and this spectrum markedly.", "The onsets share the error of HSE06's gap. We have no test on such magnets, and in our tests on four magnetic dioxides of actinides HSE06 missed the measured gap by 0.3 eV on average.", "The remaining notes are on the crystal's structure and ground state.", "A partly filled 5f shell has several states in r²SCAN, and a calculation can end in one that is up to 0.1 eV per atom above the lowest, with another gap and another ranking of the magnetic orders.", "r²SCAN puts the filled 5f levels of plutonium too high and the empty ones too low, so the real gap may be much wider than r²SCAN's, as it was by 1.5 to 2 eV in our tests of three dioxides.", "With spin–orbit coupling a gap in r²SCAN+rVV10 is usually too narrow, so it needn't be nearer the real one than the gap without.", "r²SCAN+rVV10 can choose the wrong magnetic order, or give one to a crystal that really has none."], "caution": "Some of these results are doubtful; see the notes after them.", "structure": {"cell": {"a": 7.713, "c": 13.308}, "sites": [["Tl", "2b", 0, 0, 0], ["Sr", "2c", "1/3", "2/3", 0.25], ["Pu", "2d", "2/3", "1/3", 0.25], ["Br", "12i", 0.0156, 0.3718, 0.627]], "relaxed_in": "r²SCAN+rVV10", "starting_structure": "a calculated one from the Alexandria database"}, "values": {"refractive_index_at_long_wavelengths": 1.76, "electronic_permittivity": 3.08, "refractive_index_at_589_nm": 1.78, "refractive_index_at_589_nm_by_polarisation": {"across c": 1.79, "along c": 1.77}, "birefringence_at_long_wavelengths": 0.028, "birefringence_at_589_nm": 0.03, "abbe_number": 37, "onset_of_direct_absorption_at_1_per_μm_eV": 3.66, "onset_above_band_gap_eV": 0.31, "onset_of_direct_absorption_at_10_per_μm_eV": 5.72, "direct_absorption_at_589_nm_per_μm": 0, "efficiency_of_an_ideal_solar_cell_0.5_μm_thick_by_direct_absorption_percent": 0.3}, "ground_state": {"method": "r²SCAN+rVV10", "program": "dft", "energy_above_hull_meV_per_atom": 65, "magnetic_order": "ferromagnetic", "kind_of_order_is_decided_in_this_method": false}, "notes_on_the_results": {"notes": ["Every transition is moved up by 2.31 eV, which makes the least direct gap 3.40 eV, as in HSE06. The band gap in HSE06 is 3.35 eV, and without phonons nothing is absorbed between the two.", "The transition across r²SCAN+rVV10's least direct gap, at M, is forbidden or nearly so: its Kane energy 2|p|²/m is under 0.01 eV. No transition at that point up to 3.0 eV higher has a mean Kane energy of 1 eV.", "Some polarisation reaches 1 per μm at 3.63 eV, but from 3.75 to 4.74 eV none does, and only at 4.92 eV do they all. By axis, it is first reached at 3.65 eV across c and 3.68 eV along c. In between, the strongest absorption falls back to 0.00 per μm, at 3.88 eV.", "Up to 10 eV, the mean ε₂, smoothed by 0.1 eV, has peaks of 1.0 at 5.9 eV, 1.2 at 6.5 eV, 2.7 at 7.4 eV and 4.9 at 8.2 eV.", "The shift exceeds the gap that it corrects, so the strength of the absorption near the edge is uncertain. Where that absorption is strong, the index is uncertain too, even at long wavelengths. In a magnet one shift for all transitions is crude, and those within an ion's own shell, which colour many such crystals, are missing. Its magnetic order, with its orbitals, has less symmetry than the given structure, and so adds to any difference between polarisations. Domains, or warmth, would average that part out. With Tl and Pu, spin–orbit coupling could lower the edge by anything from almost nothing to about 1.2 eV, and no value from this spectrum is corrected for that. If p, d or f levels of Tl and Pu form a band edge, spin–orbit coupling mixes them, which can brighten a weak or forbidden transition, though not one that parity forbids, and can shrink the spread between polarisations. r²SCAN+rVV10 misplaces the f levels of Pu, so the transitions from or to them are unreliable.", "The order of its spins splits polarisations that the given structure makes alike, so the spread of the onsets is unsure, and the birefringence may owe something to that order.", "A weaker band lies below the main absorption, and the onset at 1 per μm may be either's.", "The remaining notes are on the crystal's structure and ground state.", "The ground state's moments on plutonium are the spins alone, without the orbital moments that spin–orbit coupling brings. The real moments on plutonium, and their order, may be quite different, or they may vanish.", "The magnetic order is undecided, since the lowest states are too close to rank with confidence.", "A distortion to a lower symmetry strains the crystal by up to 0.3% and shifts atoms by up to 0.02 Å, which is averaged out in the structure that is given."]}, "run_times": {"this_property": ["HSE06 single point with band energies, 2 runs (18 atoms, 12 k-points, bands at 5 k-points, spin-polarised): 10 to 13 min each on 32 vCPUs (Intel Xeon).", "PBEsol+U single point, 2 runs (18 atoms, 4 k-points, spin-polarised): 67 s to 1.8 min each on 4 vCPUs (Intel Xeon).", "PBEsol+U search for the lowest filling of the orbitals (18 atoms, 4 k-points, spin-polarised, light settings): 5.3 min on 4 vCPUs (Intel Xeon).", "r²SCAN+rVV10 single point with independent-particle optics, 2 runs (18 atoms, 60 k-points, spin-polarised): 11 min (1 k-point for the optics, 66 empty bands) and 33 min (149 empty bands, k·p interpolation between the k-points) on 16 vCPUs (Intel Xeon).", "Together these used 25 vCPU-hours."]}}